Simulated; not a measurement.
{"formula": "Ru4Zn3", "space_group": "I4/mmm", "property": "magnetic ground state among collinear orders", "method": {"name": "r²SCAN", "program": "dft", "known_error": "On metals with no moment on V to Ni or in an f shell in our tests, it told rightly whether a magnet has a net moment or is an antiferromagnet in 4 of 7, gave moments to 7 of 18 that have no magnetic order, and made weak magnets' moments several times too large. Its competing phases and elements may have used any of our builds. Put on one zero, their energies agreed within 0.13 meV per atom in nine of ten, but about one magnetic run in fifty ended in another state."}, "structure": {"cell": {"a": 2.787, "c": 24.422}, "sites": [["Ru", "4e", 0, 0, 0.1423], ["Ru", "4e", 0, 0, 0.4252], ["Zn", "2a", 0, 0, 0], ["Zn", "4e", 0, 0, 0.286]], "relaxed_in": "r²SCAN", "starting_structure": "a calculated one from the Alexandria database"}, "values": {"magnetic_order": "none", "kind_of_order_is_decided_in_this_method": true, "net_moment_μB_per_formula_unit": 0.0}, "ground_state": {"method": "r²SCAN", "program": "dft", "energy_above_hull_meV_per_atom": 52}, "notes_on_the_results": {"notes": ["No lower state came from starting with parallel or opposed spins. The first, coarse run had moments, which died in the relaxation."]}}